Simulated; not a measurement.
{"formula": "Pd2Ag5", "space_group": "C2/c", "property": "orbital make-up of the electronic states", "method": {"name": "r²SCAN, with Löwdin's projections of the states", "program": "our DFT code", "known_error": "In our tests on 61 crystals, our DFT code and VASP agreed within 0.05 eV on a centre and 1 point on a share nine times in ten, but another choice of orbitals often changes a share by 10 to 60% of itself, and typically moves a centre by 0.1 eV, or by 0.3 for an early metal's d and 0.7 for a metal's p."}, "notes": ["Our DFT code projects the states on free atoms' orbitals, made orthogonal by Löwdin's method, and our own script averages over energy, so counts and shares are approximate.", "A shell's centre is the mean energy of the middle 80% of its filled states, over all its element's atoms, and its marks are the means around their 10% and 90% points. Its count includes its share of the bonds, so a formally empty shell has one too.", "Energies are from the Fermi level, and states are counted down to −12 eV. A shell may have gaps between its marks, so its centre is a mean and needn't be a level. Weight in a distant band can pull a mark far out, and the centre too.", "Densities of states are of both spins, and are converged to about 5%, except beside narrow peaks and in dips. Those at the Fermi level are averaged over about 0.1 eV, so beside a steep edge they take in its tail."], "caution": "Some of these results are doubtful; see the notes after them.", "structure": {"cell": {"a": 12.715, "b": 4.934, "c": 7.388, "beta": 92.62}, "sites": [["Pd", "8f", 0.071, 0.1683, 0.1076], ["Ag", "4e", 0, 0.6719, 0.25], ["Ag", "8f", 0.1402, 0.3305, 0.4633], ["Ag", "8f", 0.2143, 0.1648, 0.8222]], "relaxed_in": "r²SCAN", "starting_structure": "a calculated one from the Alexandria database"}, "values": {"filled_shells": {"Pd 4d": {"electrons_per_atom": 9.5, "centre_eV": -2.08, "lower_mark_eV": -4.5, "upper_mark_eV": -1.0}, "Ag 4d": {"electrons_per_atom": 9.9, "centre_eV": -4.56, "lower_mark_eV": -5.9, "upper_mark_eV": -2.9}}, "states_at_the_fermi_level_per_eV_per_atom": 0.27, "mean_states_per_eV_per_atom_in_ranges_from_the_fermi_level": {"−1.5 to 0 eV": 0.85, "−0.3 to 0 eV": 0.26, "0 to 0.3 eV": 0.26, "0 to 1.5 eV": 0.27}, "shares_at_the_fermi_level_percent": {"Pd 4d": 28, "Ag 4d": 11, "the rest": 61}, "states_at_the_fermi_level_per_eV_per_atom_of_its_element": {"Pd 4d": 0.27, "Ag 4d": 0.042}}, "ground_state": {"method": "r²SCAN", "program": "our DFT code", "energy_above_hull_meV_per_atom": 13, "magnetic_order": "none"}, "notes_on_the_results": {"notes": ["Within 1.5 eV of the Fermi level the density of states, per eV and atom and averaged over about 0.1 eV, is highest (1.93) at −1.20 eV. It stays above half of that from −2.78 to −0.93 eV, which reaches beyond those 1.5 eV. Within 1.5 eV of the Fermi level it is lowest (0.24) at +0.30 eV.", "The rest of the states lies in shells that aren't named, such as most elements' outer s, or in no orbital, as between the atoms. At the Fermi level it is so large that the named shells are a poor description. Most metals' empty p shells aren't projected on, so their neighbours' counts and shares take in part of that weight.", "The remaining notes are on the crystal's structure and ground state.", "Another structure of this formula, one from Alexandria in space group C2/m, lies 12 meV per atom below the crystal."]}, "run_times": {"this_property": ["Our DFT code, r²SCAN single point with density of states (14 atoms, 320 k-points, 1,764-point k-mesh for the density of states): 99 s on 16 vCPUs (Intel Xeon)."]}}